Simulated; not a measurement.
{"formula": "Ba2Au3Al5", "space_group": "Ibam", "property": "Bader charges", "method": {"name": "r²SCAN, with Bader's analysis of the density", "program": "our DFT code", "known_error": "In our tests on over 100 crystals, our DFT code's and VASP's mean charges of an element differed by 0.01 e in the median, and by about 0.3 e at most, in perchlorates, where our DFT code's match a calculation with all the electrons."}, "notes": ["Sites are numbered by element in the order of the structure's list, and are given only where an element's atoms differ by 0.05 e or more.", "A Bader charge is not an oxidation state: in a salt it's usually smaller, and in an alloy it also counts how the atoms share the space.", "Our own script averages the atoms' charges, and gives any maximum of the density on a bond between two like atoms of a non-metal or metalloid to those atoms.", "Electrons between the atoms, as in an electride, count as an atom's unless the density has a maximum there.", "The values leave out spin–orbit coupling."], "structure": {"cell": {"a": 11.025, "b": 12.818, "c": 6.471}, "sites": [["Ba", "8j", 0.2498, 0.1275, 0], ["Au", "4a", 0, 0, 0.25], ["Au", "8j", 0.126, 0.3776, 0], ["Al", "4b", 0.5, 0, 0.25], ["Al", "8g", 0, 0.2564, 0.25], ["Al", "8j", 0.1271, 0.8794, 0]], "relaxed_in": "r²SCAN", "starting_structure": "a calculated one from the Alexandria database"}, "values": {"mean_charges_e": {"Ba": 1.24, "Au": -2.24, "Al": 0.85}, "charges_of_unlike_sites_e": {"Au1": -1.76, "Au2": -2.47, "Al1": 1.47, "Al2": 0.68, "Al3": 0.7}, "mean_basin_volumes_Å3": {"Ba": 25.4, "Au": 34.1, "Al": 15.1}}, "ground_state": {"method": "r²SCAN", "program": "our DFT code", "energy_above_hull_meV_per_atom": 34, "magnetic_order": "none"}, "run_times": {"this_property": ["Our DFT code, r²SCAN single point with Bader charges (20 atoms, 256 k-points): 29 s on 16 vCPUs (AMD EPYC)."]}}